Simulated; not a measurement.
{"formula": "YMo2F11", "space_group": "Ibam", "property": "magnetic ground state among collinear orders", "method": {"name": "r²SCAN+U (U = 2.7 eV on Mo)", "program": "dft", "known_error": "On oxides and halides with a U in our tests, it told rightly whether a magnet has a net moment or is an antiferromagnet in 158 of 184, missed measured ordered moments by 0.3 μB on average, and gave an order to 10 of 11 that really have none. Its competing phases and elements may have used any of our builds. Put on one zero, their energies agreed within 0.13 meV per atom in nine of ten, but about one magnetic run in fifty ended in another state."}, "notes": ["The moments are spins alone, and a site's is that within a sphere whose radius is about 0.4 of its atom's shortest bond. That holds only a third to three quarters of a 4d or 5d ion's spin.", "A label such as F3 counts that element's sites, in the structure's order.", "The gap in r²SCAN+U may be too narrow, but a U on Mo or W can also open a gap in a crystal that is really a metal."], "caution": "Some of these results are doubtful; see the notes after them.", "values": {"magnetic_order": "antiferromagnetic", "kind_of_order_is_decided_in_this_method": true, "net_moment_μB_per_formula_unit": 0.0, "site_moments_μB": {"Mo": [1.14, -1.14], "F3": [0.03, -0.03]}, "list_of_orders": [{"order": "the ground state's order (spins opposed in all of the Mo–Mo pairs at 4.01 Å, all at 4.09 Å, none at 5.69 Å and all at 5.70 Å)", "energy_meV_per_magnetic_atom": -13.0}, {"order": "spins opposed in all of the Mo–Mo pairs at 4.01 Å, all at 4.09 Å, all at 5.69 Å and none at 5.70 Å", "energy_meV_per_magnetic_atom": -12.8}, {"order": "spins opposed in none of the Mo–Mo pairs at 4.01 Å, all at 4.09 Å, all at 5.69 Å and all at 5.70 Å", "energy_meV_per_magnetic_atom": -8.4}, {"order": "spins opposed in none of the Mo–Mo pairs at 4.01 Å, all at 4.09 Å, none at 5.69 Å and none at 5.70 Å", "energy_meV_per_magnetic_atom": -8.2}, {"order": "parallel spins", "energy_meV_per_magnetic_atom": 0}]}, "structure": {"cell": {"a": 7.542, "b": 9.705, "c": 10.578}, "sites": [["Y", "4a", 0, 0, 0.25], ["Mo", "8j", 0.1392, 0.3193, 0], ["F", "4d", 0.5, 0, 0], ["F", "8j", 0.1325, 0.7164, 0], ["F", "16k", 0.0959, 0.185, 0.1395], ["F", "16k", 0.2341, 0.0708, 0.3691]], "relaxed_in": "r²SCAN+U (U = 2.7 eV on Mo)", "starting_structure": "a calculated one from the Alexandria database"}, "ground_state": {"method": "r²SCAN+U", "program": "dft", "energy_above_hull_meV_per_atom": 6}, "notes_on_the_results": {"notes": ["By their coarse meshes of k-points, the list's energies can be several meV off.", "Spins are opposed in all of the Mo–Mo pairs at 4.00 Å and in all at 4.09 Å. The spins form alternating (010) layers, 1.4 to 3.5 Å apart. The pairs that F bridges at over 140° are Mo–F–Mo at 4.00 Å (160°) and 4.09 Å (180°), all opposed.", "This is the lowest state found from ten collinear starts. The list's distances and energies, per Mo, are from rougher runs with fewer k-points, on the structure relaxed from parallel spins. With the two compared states relaxed and with the full k-points, this state lies 13.1 meV per Mo below parallel spins. The list leaves out further states, from −6.9 up.", "The electrons with a U may settle in several states, and this is the lowest that a search found in this cell."]}}